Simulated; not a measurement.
{"formula": "NH4AgWS4", "space_group": "I-4", "property": "lattice thermal conductivity", "of": {"temperature_K": 300}, "method": {"name": "harmonic phonons by finite displacements in r²SCAN+rVV10", "program": "Our DFT code for the forces and phonopy 4.13 for the interpolation, with our own scripts for the force constants and sums", "known_error": "In our tests of r²SCAN, 11 of 136 crystals with a measured structure had an imaginary mode, and in 7 crystals whose lowest mode was at 20i to 73i cm⁻¹, VASP's lay within 9 cm⁻¹ of it."}, "notes": ["Wavevectors q are in the reciprocal axes of the conventional cell.", "The values leave out spin–orbit coupling.", "The remaining notes are on the crystal's structure and ground state.", "r²SCAN+rVV10 puts Cu's and Ag's filled d levels too high, so such a compound's gap is typically 0.6 to 1.1 eV too narrow, and can close."], "caution": "Some of these results are doubtful; see the notes after them.", "structure": {"cell": {"a": 7.914, "c": 5.829}, "sites": [["Ag", "2a", 0, 0, 0], ["W", "2b", 0, 0, 0.5], ["N", "2c", 0, 0.5, 0.25], ["H", "8g", 0.0442, 0.4024, 0.3496], ["S", "8g", 0.1219, 0.7992, 0.7062]], "relaxed_in": "r²SCAN+rVV10", "starting_structure": "a calculated one from the Materials Project"}, "values": {"conductivity_W_per_m_K": null}, "ground_state": {"method": "r²SCAN+rVV10", "program": "our DFT code", "energy_above_hull_meV_per_atom": 28, "magnetic_order": "none"}, "notes_on_the_results": {"notes": ["No conductivity was calculated, since the Boltzmann equation needs every phonon to be real.", "There are imaginary modes at 4 of the 4 wavevectors that were calculated. The lowest calculated mode is 163i cm⁻¹ at q = (1/2, 0, 1/2). It has 96% of its kinetic energy on H. H moves furthest. So the crystal would distort at 0 K, unless zero-point motion prevents it. Heat can make such a structure stable, which harmonic phonons can't show."]}, "run_times": {"this_property": ["Our DFT code, r²SCAN+rVV10 single point, 78 runs: from 5 s (11 atoms, 128 k-points) to 16 s (22 atoms, 64 k-points) on 16 vCPUs (AMD EPYC), summing to 14 min.", "Our DFT code, r²SCAN DFPT permittivity and Born charges with their ground state (11 atoms, 96 k-points, further k-points of its own for the field's response): 11 s on 16 vCPUs (AMD EPYC).", "phonopy, phonon spectrum and thermal properties from given force constants (11 atoms): 6 s on 4 vCPUs (AMD EPYC).", "phonopy, phonon density of states from given force constants (11 atoms): 4 s on 4 vCPUs (AMD EPYC).", "Together these used 3.9 vCPU-hours."]}}